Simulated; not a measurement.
{"formula": "C6H8Br2Cl4N4Pd", "space_group": "C2/c", "property": "effective masses", "method": {"name": "r²SCAN+rVV10 without spin–orbit coupling or phonons, as the bare bands' conductivity masses, averaged over each edge's carriers at 300 K", "program": "The DFT code and BoltzTraP2 26.3.1"}, "notes": ["A carrier's mass is the harmonic mean over directions.", "The distance to the next band is the least at one k-point, among the states within 0.1 eV of the edge.", "A density-of-states mass gives the effective density of states at 300 K, and can lie under the conductivity mass where a band isn't parabolic.", "Values are capped at 50 mₑ. A heavier mass is only rough, and the interpolation's noise can make it far too light.", "Coordinates of k are in the reciprocal axes of the conventional cell.", "The remaining notes are on the crystal's structure and ground state.", "In a crystal of molecules, the gap in r²SCAN+rVV10 was typically 35 to 45% narrower than by G₀W₀ in our tests."], "values": {"electron_mass_mₑ": 3.1, "electron_masses_by_direction_mₑ": {"along b": 1.1, "at 13° from [101]": "over 50", "at 4° from [10−1]": "over 50"}, "electron_density_of_states_mass_mₑ": 8.2, "effective_density_of_conduction_states_at_300_K_per_cm3": 5.9e+20, "conduction_bottom_at": "zone-boundary point k = (0.5, 0.5, −0.5)", "distance_to_the_next_conduction_band_eV": 0.0, "hole_mass_mₑ": 43, "hole_masses_by_direction_mₑ": {"at 8° from a": 25, "along b": 44, "at 8° from the normal to the ab plane": "over 50"}, "hole_density_of_states_mass_mₑ": 15, "effective_density_of_valence_states_at_300_K_per_cm3": 1.4e+21, "valence_top_at": "zone-boundary point k = (1, 0, 0)", "distance_to_the_next_valence_band_eV": 0.0}, "structure": {"cell": {"a": 16.209, "b": 7.189, "c": 14.146, "beta": 115.74}, "sites": [["Pd", "4c", 0.25, 0.25, 0], ["C", "8f", 0.0155, 0.1978, 0.5727], ["C", "8f", 0.03, 0.2682, 0.4918], ["C", "8f", 0.1615, 0.2753, 0.6326], ["N", "8f", 0.0989, 0.2039, 0.6589], ["N", "8f", 0.1209, 0.3153, 0.5307], ["H", "8f", 0.0456, 0.1459, 0.9239], ["H", "8f", 0.1131, 0.1599, 0.7335], ["H", "8f", 0.1519, 0.3719, 0.4874], ["H", "8f", 0.2326, 0.2985, 0.684], ["Br", "8f", 0.0505, 0.3028, 0.1478], ["Cl", "8f", 0.1677, 0.0179, 0.8831], ["Cl", "8f", 0.1799, 0.4735, 0.873]], "relaxed_in": "r²SCAN+rVV10", "starting_structure": "a measured one from the Crystallography Open Database"}, "ground_state": {"method": "r²SCAN+rVV10", "program": "dft", "energy_above_hull_meV_per_atom": 184, "magnetic_order": "none"}, "notes_on_the_results": {"notes": ["Electrons, whose edge lies at the zone-boundary point k = (0.5, 0.5, −0.5): 1.07 mₑ along b, 71 at 13° from [101] and 1000 at 4° from [10−1], with a harmonic mean of 3.15. Their density-of-states mass, with all bands and valleys, is 8.18 mₑ. At the edge's own wavevector, the next band lies 0.02 eV higher. Among the states within 0.1 eV of the edge, that vertical distance falls to zero.", "Holes, whose edge lies at the zone-boundary point k = (1, 0, 0): 25.3 mₑ at 8° from a, 44.4 along b and 130 at 8° from the normal to the ab plane, with a harmonic mean of 42.8. Their density-of-states mass, with all bands and valleys, is 14.5 mₑ. At the edge's own wavevector, the next band lies 0.02 eV lower. Among the states within 0.1 eV of the edge, that vertical distance falls to zero."], "on_the_method": {"known_error": "We have no test on crystals of molecules or on bands as narrow as its electrons' and holes', whose masses depend strongly on the functional, and whose real carriers often hop as small polarons."}}, "run_times": {"this_property": ["r²SCAN+rVV10 single point with band energies, 5 runs (50 atoms, 15 k-points): from 17 s (bands at 25 k-points) to 67 s (bands at 320 k-points) on 16 vCPUs, summing to 4.2 min.", "BoltzTraP2, band interpolation and Boltzmann transport (50 atoms, 10 bands, 434 irreducible k-points): 5 s on 4 vCPUs (AMD EPYC).", "Together these used 67 vCPU-minutes."]}}